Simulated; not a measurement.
{"formula": "LiAcOTe", "space_group": "P4/nmm", "property": "refractive index and optical absorption", "method": {"name": "r²SCAN with spin–orbit coupling, by independent particles, with the shift that would give HSE06's gap without the coupling, and without excitons, local fields or phonons", "program": "dft", "known_error": "In our tests it missed 15 measured gaps of compounds of Tl, Pb or Bi by 0.4 eV on average, mostly too low, and eight refractive indices were 4% too high."}, "notes": ["Each transition is smeared by 0.1 eV, which limits how well an onset is placed.", "The onsets share the error of HSE06's gap. In our tests on 150 semiconductors to which it gave 1 to 4 eV, HSE06 missed the measured gap by 0.3 eV on average, and was up to about 1 eV too narrow in ionic ones.", "The remaining notes are on the crystal's structure and ground state.", "The gap in r²SCAN is typically 20 to 30% too narrow, by our tests.", "With spin–orbit coupling a gap in r²SCAN is usually too narrow, so it needn't be nearer the real one than the gap without."], "structure": {"origin_choice": 2, "cell": {"a": 4.345, "c": 9.855}, "sites": [["Li", "2a", 0.75, 0.25, 0], ["Ac", "2c", 0.25, 0.25, 0.3757], ["O", "2b", 0.75, 0.25, 0.5], ["Te", "2c", 0.25, 0.25, 0.8257]], "relaxed_in": "r²SCAN", "starting_structure": "a calculated one from the Alexandria database"}, "values": {"refractive_index_at_long_wavelengths": 2.33, "electronic_permittivity": 5.41, "refractive_index_at_589_nm": 2.45, "refractive_index_at_589_nm_by_polarisation": {"across c": 2.47, "along c": 2.4}, "birefringence_at_long_wavelengths": 0.053, "birefringence_at_589_nm": 0.07, "abbe_number": 14, "onset_of_direct_absorption_at_1_per_μm_eV": 3.59, "onset_above_band_gap_eV": 0.78, "onset_of_direct_absorption_at_10_per_μm_eV": 4.05, "direct_absorption_at_589_nm_per_μm": 0, "efficiency_of_an_ideal_solar_cell_0.5_μm_thick_by_direct_absorption_percent": 0.9}, "ground_state": {"method": "r²SCAN", "program": "dft", "energy_above_hull_meV_per_atom": 0, "magnetic_order": "none"}, "notes_on_the_results": {"notes": ["Every transition is moved up by 0.25 eV, which without the coupling would make the least direct gap 3.11 eV, as in HSE06. The coupling narrows r²SCAN's least direct gap by 0.29 eV, to 2.56 eV, which the shift makes 2.81 eV. It narrows r²SCAN's band gap by 0.29 eV, and the same change turns the 3.11 eV in HSE06 into 2.81 eV.", "Direct absorption that is under 1 per μm, but can still matter in a thick piece, begins at the least direct gap of 2.81 eV.", "Some polarisation reaches 1 per μm at 3.56 eV, and at 3.94 eV all of them do, a spread of 0.38 eV. By axis, it is first reached at 3.56 eV across c and 3.94 eV along c.", "Up to 10 eV, the mean ε₂, smoothed by 0.1 eV, has peaks of 8.7 at 4.7 eV and 9.0 at 6.3 eV.", "Sunlight (AM1.5G) offers 3.0 mA/cm² above the band gap of 2.81 eV, of which a film 500 nm thick on a mirror, with no reflection at its front, absorbs 0.4. With only the radiative loss of a perfect absorber with that gap, a film's efficiency would be 0.9%.", "Without the coupling, by the same functional and shift, absorption would reach 1 per μm at 3.82 eV, which is 0.71 eV above its band gap of 3.11 eV; the spread between polarisations would be 0.36 eV; the index at 589 nm would be 2.44; the Abbe number would be 15.0; a film's efficiency would be 0.3%."]}, "run_times": {"this_property": ["r²SCAN single point (8 atoms, 64 k-points): 5 s on 4 vCPUs (AMD EPYC).", "HSE06 single point with band energies (8 atoms, 64 k-points, bands at 1 k-point): 12 s on 16 vCPUs (AMD EPYC).", "r²SCAN+SOC single point with band energies (8 atoms, 64 k-points, with a search for the band edges over many further k-points): 60 s on 16 vCPUs (AMD EPYC).", "r²SCAN+SOC single point with independent-particle optics (8 atoms, 72 k-points, 9,000-point k-mesh for the optics, 118 empty bands): 23 min on 32 vCPUs (Intel Xeon).", "r²SCAN single point with independent-particle optics (8 atoms, 72 k-points, 9,000-point k-mesh for the optics, 59 empty bands): 2.2 min on 16 vCPUs (AMD EPYC).", "r²SCAN single point with independent-particle optics (8 atoms, 100 k-points, 59 empty bands, k·p interpolation between the k-points): 1.7 min on 4 vCPUs (AMD EPYC).", "Together these used 13 vCPU-hours."]}}